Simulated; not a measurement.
{"step": "AlH2(CH3)* → AlH2* + CH3*", "face": "θ-CuAl₂(001)", "about": "Part of a network of reactions for the thermal atomic layer deposition of CuAl2 on itself. The slab was cut from the crystal at rev-vdW-DF2's lattice (a = 6.044, c = 4.870 Å), and is 7.1 Å thick, with its lowest 55% of atoms held and Al outermost. In rev-vdW-DF2 it had the lowest surface energy of 29 endings of 9 low-index faces that aren't polar, each in its smallest cell, at chemical potentials midway between those of the film's equilibria with its two neighbouring solids. In rev-vdW-DF2's tests of this slab with Cl, CO and an adatom, a finer k-mesh than the energies' moved an energy of adsorption by up to 0.07 eV (5.8%), a wider cell (where the site was the same) by 0.02 eV (1.8%), and more held layers by 0.10 eV (8.0%), where the percentages are of those energies' mean size. The film is taken to be this form of the crystal, though it may grow in another, or be amorphous.", "method": "Plane-wave PAW DFT in our DFT code. rev-vdW-DF2 made the structures and vibrations, from starts that learned potentials proposed, and r²SCAN+rVV10, optB88-vdW and RPBE are single points on those structures. optB88-vdW is close kin to rev-vdW-DF2, so their agreement shows little, and RPBE has no dispersion, so it binds large fragments too weakly. A star marks what is adsorbed. Each fragment is alone in its cell on a clean face, where a film that grows is crowded and rough. Energies are electronic, with no zero-point energy unless they say so. The slab is Al64Cu24, with its lowest 48 atoms held, in a cell of 1.46 nm² by 25 Å, with a dipole correction. Its k-mesh is 3×3 for structures and 3×3 for energies, which are extrapolated from a Gaussian smearing of 0.2 eV. Each energy had a search for lower electronic states. rev-vdW-DF2's also tested for a magnet, and the other methods have spin only where it found one. Wavenumbers are with the slab held still, so by the reduced mass the stretch of a bond to one of its atoms is too low, by up to about half where that atom is much the lighter. Reactants and products are each at their lowest found, and apart, from runs that aren't among those timed here. Free molecules and solids were relaxed in rev-vdW-DF2 too, in cells and meshes of their own, and each method has one cutoff for them and the slab. Atoms count as bonded within 1.22 times the sum of their covalent radii plus 0.1 Å, and hollows of different stacking aren't told apart.", "search": "The learned potential PET-MAD began 18 scans and 40 guesses with the bonds half made, and refined the lowest, which it also tried at 24 other places. Another learned potential climbed from 32 copies of the lowest tops. DFT tried 4 of the lowest paths, and a lower one may exist. Moves between sites and conformers are taken to be faster than the step. One calculator jumped between all these structures, which is the likely cause of any warning on its trajectory's energy.", "known_errors": ["Against 15 barriers of small molecules on Ru, Rh, Ir and NiAl, derived from measurements (three are those of functionals that match molecular beams, one of them RPBE), the mean absolute error was 0.41 eV (46% of the mean size) in rev-vdW-DF2, 0.50 (55%) in r²SCAN+rVV10, 0.35 (39%) in optB88-vdW and 0.16 (18%) in RPBE. On average rev-vdW-DF2 put the 7 from the gas 0.56 eV (77%) too low, the 5 splittings on the surface 0.29 eV (31%) too low and the 3 recombinations 0.28 eV (22%) too high. In rev-vdW-DF2, 29 differences between them of over 0.2 eV (0.87 on average) were 58% off, and 86% had the right sign. So rev-vdW-DF2 missed our pass mark (0.2 eV and 25%, with differences under 50% off and 85% right in sign). RPBE met it. Trends between faces are barely tested. No measured case had a halogen, a precursor or a large ligand, or was on Mo or a silicide.", "In all 26 whole reactions that were checked against tabulated enthalpies (of metal halides, carbonyls and RuO₄), all four methods put the way from the gaseous precursor to the film too far uphill, by a mean 1.6 to 1.9 eV a molecule (47% to 57% of the mean size). Their spread doesn't show this error, and how it's shared among the steps is unknown.", "A random 162 steps were searched again on PET-MAD alone, about three times as hard and from another seed. In rev-vdW-DF2 its top was over 0.1 eV lower (about 14% of a typical barrier) in 24, and that much higher in 11. Only 10 of the lower ones were converged saddles that lead to the products, and those were at most 0.5 eV lower.", "As a test of the program alone, VASP made r²SCAN+rVV10 single points on the same structures for 1099 steps of smaller fragments without spin. Its barriers differed from our DFT code's by a mean 0.004 eV (0.6% of their mean size), and by at most 0.03."], "outcome": "The top is a saddle that was converged on DFT's forces, with a negative curvature along its mode. DFT relaxations from its two sides gave the structures before and after it. Those could stop at 0.05 eV/Å, so either may be a shelf and no true minimum.", "top_above_the_reactants_eV": {"rev-vdW-DF2": 0.5, "r²SCAN+rVV10": 0.51, "optB88-vdW": 0.57, "RPBE": 0.7, "range": "0.20 eV, 35% of their mean size (0.07 eV without RPBE)"}, "top_above_the_free_molecule_eV": {"rev-vdW-DF2": -1.39, "r²SCAN+rVV10": -1.64, "optB88-vdW": -1.32, "RPBE": -0.81, "range": "0.83 eV, 64% of their mean size (0.32 eV without RPBE)", "signs": "agree"}, "reaction_energy_eV": {"rev-vdW-DF2": 0.17, "r²SCAN+rVV10": 0.29, "optB88-vdW": 0.18, "RPBE": 0.27, "range": "0.12 eV, 53% of their mean size (0.12 eV without RPBE)", "signs": "agree"}, "rates": {"about": "By transition-state theory, at kT/h over the highest in free energy of the top and the two sides, with no tunnelling, diffusion or count of equivalent paths. Where two fragments meet, a constant is per site, and is to be multiplied by both coverages. The adsorbate's atoms vibrate harmonically on a rigid slab, with imaginary modes and those under 50 cm⁻¹ raised to that, which understates the entropy of what is loosely bound.", "°C": [200, 300, 400], "forward": {"rev-vdW-DF2_zero_point_change_to_the_top_eV": -0.04, "rev-vdW-DF2_prefactor_over_the_top_at_300_°C_per_s": "5.9e+11", "log10_rate_constant_per_s": {"rev-vdW-DF2": [6.9, 7.7, 8.3], "r²SCAN+rVV10": [6.8, 7.7, 8.3], "optB88-vdW": [6.1, 7.1, 7.8], "RPBE": [4.7, 6.0, 6.8], "range": [2.2, 1.7, 1.5], "range_without_RPBE": [0.8, 0.6, 0.5]}}, "backward": {"rev-vdW-DF2_zero_point_change_to_the_top_eV": -0.01, "rev-vdW-DF2_prefactor_over_the_top_at_300_°C_per_s": "7.5e+11", "log10_rate_constant_per_s": {"rev-vdW-DF2": [8.4, 9.0, 9.4], "r²SCAN+rVV10": [9.6, 10.0, 10.3], "optB88-vdW": [7.8, 8.5, 9.0], "RPBE": [7.3, 8.1, 8.7], "range": [2.3, 1.9, 1.6], "range_without_RPBE": [1.8, 1.5, 1.3]}}, "from_the_gas": {"about": "Of an ideal gas that is trapped at every collision, and then either leaves or takes this step, on 15 sites a nm².", "collisions_per_site_and_s_at_10_Pa": [12000.0, 11000.0, 10000.0], "log10_chance_per_collision": {"rev-vdW-DF2": [0.0, 0.0, 0.0], "r²SCAN+rVV10": [0.0, 0.0, 0.0], "optB88-vdW": [0.0, 0.0, 0.0], "RPBE": [0.0, 0.0, -0.2], "range": [0.0, 0.0, 0.2], "range_without_RPBE": [0.0, 0.0, 0.0]}}}, "in_rev-vdW-DF2": {"apart": {"AlH2(CH3)*": "Al to 3 Al; H to 1 Al (×2)", "AlH2*": "Al to 4 Al and 1 Cu; H to 1 Al (×2)", "CH3*": "C to 1 Al"}, "along_the_path": {"before": {"eV_against_the_top_on_the_structures_mesh": -0.5, "parting_Al1–C2_Å": 1.97, "bonded": "Al to 4 Al and 1 Cu; H to 1 Al (×2)"}, "top": {"eV_against_the_top_on_the_structures_mesh": 0.0, "parting_Al1–C2_Å": 2.19, "bonded": "Al to 4 Al and 1 Cu; C to 1 Al; H to 1 Al (×2)"}, "after": {"eV_against_the_top_on_the_structures_mesh": -0.08, "parting_Al1–C2_Å": 3.05, "bonded": "Al to 4 Al and 1 Cu; C to 1 Al; H to 1 Al (×2)"}}, "at_the_top": {"bonds_to_the_slab_Å": {"Al1–Cu(s)": [2.49], "Al1–Al(s)": [2.64, 2.67, 2.75, 2.79], "C2–Al(s)": [2.25], "H6–Al(s)": [1.77], "H7–Al(s)": [1.76]}, "own_bonds_Å": {"Al1–C2": 2.19, "C2–H3": 1.11, "C2–H4": 1.11, "C2–H5": 1.1, "Al1–H6": 1.79, "Al1–H7": 1.78}, "bader_charge_e": -0.87, "bader_charges_e": {"Al1": 1.59, "C2": -0.88, "H3": 0.02, "H4": 0.01, "H5": 0.02, "H6": -0.81, "H7": -0.83}, "work_function_eV": {"clean": 4.06, "with_it": 3.92}, "d_band_centre_of_the_bonded_atoms_when_clean_eV": -3.8, "largest_move_of_a_slab_atom_Å": 0.34, "wavenumbers_cm-1": "48i 111 150 199 213 258 383 487 569 648 755 972 1138 1153 1185 1232 1376 1381 2855 2914 3008", "structure_Å": "Al1 0.00 0.00 1.52; C2 1.60 -1.20 2.42; H3 0.84 -1.57 3.13; H4 2.22 -2.11 2.27; H5 2.24 -0.46 2.93; H6 -1.48 0.98 1.74; H7 -1.12 -1.36 1.77; Cu(s) -0.05 -0.08 -0.96; Al(s) 1.12 2.02 0.25; Al(s) 2.03 -1.13 0.21; Al(s) -2.20 0.98 0.13; Al(s) -1.12 -2.12 0.17"}}, "notes": ["No barrier was sought between the gas and its adsorbed state."], "run_times": ["a search for a fragment's poses with the learned potential PET-MAD (95 atoms): 266 s on 16 vCPUs (AMD EPYC).", "a search for a step's saddles with the learned potential PET-MAD (95 atoms): 769 s on 16 vCPUs (AMD EPYC).", "rev-vdW-DF2 search for a saddle and its ends in our DFT code, with the learned potential PET-MAD choosing the steps, 2 runs (95 atoms): 480 to 1,517 s each on 16 vCPUs (AMD EPYC).", "rev-vdW-DF2 relaxation of a slab in our DFT code (88 atoms): 45 s on 16 vCPUs (AMD EPYC).", "rev-vdW-DF2 single point on a slab in our DFT code, with a search for lower electronic states, 3 runs (88 to 95 atoms): 29 to 318 s each on 16 vCPUs (AMD EPYC).", "r²SCAN+rVV10 single point on a slab in our DFT code, with a search for lower electronic states, 2 runs (88 to 95 atoms): 112 to 235 s each on 16 vCPUs (AMD EPYC).", "optB88-vdW single point on a slab in our DFT code, with a search for lower electronic states, 2 runs (88 to 95 atoms): 32 to 68 s each on 16 vCPUs (AMD EPYC).", "RPBE single point on a slab in our DFT code, with a search for lower electronic states, 2 runs (88 to 95 atoms): 34 to 55 s each on 16 vCPUs (AMD EPYC).", "searches for saddles and their ends with a learned potential, and not DFT (95 atoms): 41 s on one shared H100.", "rev-vdW-DF2 force constants of an adsorbate by finite differences in our DFT code, 2 runs (95 atoms): 561 to 725 s each on 16 vCPUs (AMD EPYC)."]}